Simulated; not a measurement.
{"formula": "RhAuAl2", "space_group": "P4/mmm", "property": "electric field gradients and quadrupole couplings", "method": {"name": "r²SCAN", "program": "dft", "known_error": "These runs use's own PAW data, which differ from the ground state's."}, "notes": ["The gradients are for atoms at rest. Vzz is the tensor's principal value of largest size. A coupling is the size of eQVzz/h, for the isotope's tabulated quadrupole moment Q (Stone, IAEA, INDC(NDS)-0833, 2021).", "Spin–orbit coupling is left out, which can move the gradients at and beside Au. In our tests it moved some heavy elements' by next to nothing, and Bi's in Bi₂Se₃ by over half."], "caution": "Some of these results are doubtful; see the notes after them.", "values": {"sites": {"Rh": {"Vzz_1e21_V_per_m2": 2.62, "asymmetry": 0.0}, "Au": {"Vzz_1e21_V_per_m2": 2.97, "asymmetry": 0.0, "Vzz_axis": "along c", "isotope": "197Au", "quadrupole_coupling_size_MHz": 39.2, "highest_NQR_line_MHz": 19.6}, "Al": {"Vzz_1e21_V_per_m2": 0.31, "asymmetry": 0.0, "isotope": "27Al", "quadrupole_coupling_size_MHz": 1.09, "highest_NQR_line_MHz": 0.327}}}, "structure": {"cell": {"a": 3.011, "c": 6.45}, "sites": [["Rh", "1a", 0, 0, 0], ["Au", "1b", 0, 0, 0.5], ["Al", "2h", 0.5, 0.5, 0.228]], "relaxed_in": "r²SCAN", "starting_structure": "a calculated one from the Alexandria database"}, "ground_state": {"method": "r²SCAN", "program": "dft", "energy_above_hull_meV_per_atom": 76, "magnetic_order": "none"}, "notes_on_the_results": {"notes": ["By Löwdin's projections in the DFT code, Au's d orbitals hold 9.59 electrons, and dxy + dx²−y² − (dxz + dyz)/2 − dz² is +0.02, with z along the axis of Vzz. These counts move charge from anions to cations, so they compare only between sites with like neighbours, and to about 0.03 electron. A positive imbalance makes Vzz more positive, but uneven p orbitals, which aren't counted, often outweigh it.", "The gradient at Au is less sure than the known error says. Those of linear gold(I) were 11 to 38% too small, and those of square-planar gold(III) up to 1.9 mm/s off, most of all where the measured one is near zero.", "At Rh and Al, a coarser mesh of k-points may change the gradient by up to a quarter, or by 0.04 × 10²¹ V/m² where it is small."]}, "run_times": {"this_property": ["r²SCAN single point with electric field gradients (4 atoms, 16,224 k-points): 1.9 min on 4 vCPUs (Intel Xeon).", "r²SCAN single point with electric field gradients on a coarser k-mesh as a check (4 atoms, 6,498 k-points): 15 s on 4 vCPUs (Intel Xeon).", "r²SCAN single point (4 atoms, 3,388 k-points): 11 s on 4 vCPUs (AMD EPYC).", "Together these used 9.4 vCPU-minutes."]}}